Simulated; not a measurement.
{"formula": "LaAlNpO6", "space_group": "P-31c", "property": "band gap", "method": {"name": "HSE06, without phonons or spin–orbit coupling", "program": "dft", "known_error": "We have no test on such magnets, and in our tests on four magnetic dioxides of actinides HSE06 missed the measured gap by 0.3 eV on average."}, "notes": ["The least direct gap is taken within one spin.", "HSE06's band edges were sought on its k-mesh, at points where the ground state's bands lie at or near their edges, and where its own levels pointed to a narrower gap. So a place that symmetry doesn't fix is usually taken from those bands, and is only rough.", "Spin–orbit coupling, which is left out, splits a partly filled f shell, and may change this gap markedly.", "Coordinates of k are in the reciprocal axes of the conventional cell.", "The remaining notes are on the crystal's structure and ground state.", "A partly filled 5f shell has several states in r²SCAN, and a calculation can end in one that is up to 0.1 eV per atom above the lowest, with another gap and another ranking of the magnetic orders.", "The ground state's moments on neptunium are the spins alone, without the orbital moments that spin–orbit coupling brings. The real moments on neptunium, and their order, may be quite different, or they may vanish.", "r²SCAN puts the filled 5f levels of neptunium too high and the empty ones too low, so the real gap may be much wider than r²SCAN's, as it was by 1.5 to 2 eV in our tests of three dioxides.", "r²SCAN can choose the wrong magnetic order, or give one to a crystal that really has none."], "caution": "The crystal's structure or ground state is in some doubt; see the notes after the results.", "values": {"band_gap_eV": 3.64, "gap_type": "indirect", "valence_top_at": "Γ", "conduction_bottom_at": "near k = (0.25, 0.04, 0)", "least_direct_gap_eV": 3.75, "least_direct_gap_at": "Γ", "band_gap_with_spin_orbit_eV": null}, "structure": {"cell": {"a": 5.253, "c": 10.439}, "sites": [["La", "2b", 0, 0, 0], ["Al", "2c", "1/3", "2/3", 0.25], ["Np", "2d", "2/3", "1/3", 0.25], ["O", "12i", 0.0195, 0.3752, 0.1461]], "relaxed_in": "r²SCAN", "starting_structure": "a calculated one from the Alexandria database"}, "ground_state": {"method": "r²SCAN", "program": "dft", "energy_above_hull_meV_per_atom": 44, "band_gap_eV": 2.06, "band_gap_with_spin_orbit_eV": 1.8, "magnetic_order": "ferromagnetic", "kind_of_order_is_decided_in_this_method": false}, "notes_on_the_results": {"notes": ["Both edges belong to the majority spin.", "HSE06 with spin–orbit coupling isn't set up here for magnets. The change that the coupling makes in r²SCAN would leave a gap of 3.38 eV, but what it does to this partly filled shell there needn't hold in HSE06.", "The remaining notes are on the crystal's structure and ground state.", "The magnetic order is undecided, since the lowest states are too close to rank with confidence."]}, "run_times": {"this_property": ["HSE06 single point with band energies, 2 runs (18 atoms, 32 k-points, bands at 1 k-point, spin-polarised): 2.6 to 2.7 min each on 16 vCPUs (Intel Xeon).", "PBEsol+U single point, 2 runs (18 atoms, 12 k-points, spin-polarised): 12 to 13 s each on 4 vCPUs (Intel Xeon).", "PBEsol+U search for the lowest filling of the orbitals (18 atoms, 12 k-points, spin-polarised, light settings): 1.9 min on 4 vCPUs (Intel Xeon).", "Together these used 94 vCPU-minutes."]}}